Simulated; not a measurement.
{"formula": "V5Al2C3", "space_group": "R-3m", "property": "electric field gradients and quadrupole couplings", "method": {"name": "r²SCAN", "program": "dft", "known_error": "In our tests on 74 crystals, 83 quadrupole couplings of various elements lay typically 10% from the measured ones, and within 25% four times in five, though small ones can be far off."}, "notes": ["The gradients are for atoms at rest. Vzz is the tensor's principal value of largest size. A coupling is the size of eQVzz/h, for the isotope's tabulated quadrupole moment Q (Stone, IAEA, INDC(NDS)-0833, 2021). A site's number counts its element's sites in the structure's order."], "structure": {"cell": {"a": 2.899, "c": 46.42}, "sites": [["V", "3a", 0, 0, 0], ["V", "6c", 0, 0, 0.1907], ["V", "6c", 0, 0, 0.2836], ["Al", "6c", 0, 0, 0.0962], ["C", "3b", 0, 0, 0.5], ["C", "6c", 0, 0, 0.3599]], "relaxed_in": "r²SCAN", "starting_structure": "a calculated one, made by putting other elements into a structure from the Materials Project or the Crystallography Open Database and relaxing it with the learned potential PET-OMat"}, "values": {"sites": {"V1": {"Vzz_1e21_V_per_m2": -1.13, "asymmetry": 0.0, "isotope": "51V", "quadrupole_coupling_size_MHz": 1.43, "highest_NQR_line_MHz": 0.305}, "V2": {"Vzz_1e21_V_per_m2": 1.62, "asymmetry": 0.0, "isotope": "51V", "quadrupole_coupling_size_MHz": 2.04, "highest_NQR_line_MHz": 0.437}, "V3": {"Vzz_1e21_V_per_m2": 1.74, "asymmetry": 0.0, "isotope": "51V", "quadrupole_coupling_size_MHz": 2.19, "highest_NQR_line_MHz": 0.47}, "Al": {"Vzz_1e21_V_per_m2": -3.44, "asymmetry": 0.0, "Vzz_axis": "along c", "isotope": "27Al", "quadrupole_coupling_size_MHz": 12.2, "highest_NQR_line_MHz": 3.66}, "C1": {"Vzz_1e21_V_per_m2": 0.13, "asymmetry": 0.0}, "C2": {"Vzz_1e21_V_per_m2": 0.19, "asymmetry": 0.0}}}, "ground_state": {"method": "r²SCAN", "program": "dft", "energy_above_hull_meV_per_atom": 3, "magnetic_order": "none"}, "notes_on_the_results": {"notes": ["By Löwdin's projections, Al's p orbital along the axis of Vzz holds 0.99 electrons, and the two across it 0.71 each on average. These counts move charge from anions to cations, so they compare only between sites with like neighbours, and to about 0.03 electron. In our tests such counts followed large changes of a gradient, but not always those of about 10%.", "At V1, V2, V3, C1 and C2, a coarser mesh of k-points may change the gradient by up to a quarter, or by 0.04 × 10²¹ V/m² where it is small."]}, "run_times": {"this_property": ["r²SCAN single point with electric field gradients, 2 runs (10 atoms): 9 s (1,936 k-points) and 12 s (4,096 k-points) on 16 vCPUs (AMD EPYC).", "r²SCAN single point (10 atoms, 968 k-points): 22 s on 4 vCPUs (AMD EPYC).", "Together these used 7.1 vCPU-minutes."]}}